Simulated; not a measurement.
{"formula": "Ba2SrIn2As4", "space_group": "C2/m", "property": "dielectric response", "method": {"name": "r²SCAN perturbation theory for the field, and r²SCAN+rVV10 finite displacements for the vibrations, at 0 K", "program": "dft", "known_error": "In our tests against measurements, in r²SCAN, electronic permittivities of main-group and closed-shell compounds were typically 4% too high (65 crystals), and static ones from 20 to 40 were 16% off (20, mostly measured at room temperature)."}, "notes": ["In our tests on crystals that have gaps under 1.5 eV and no Pb or Bi, the electronic permittivity was up to 40% off.", "The indices and the reflectance, at normal incidence, hold well below the gap and above the vibrations, and the polarisability is by Clausius and Mossotti's relation. A single permittivity is a mean over directions, and the single index and the reflectance follow from the mean electronic permittivity. The principal indices are listed lowest first, and the birefringence is their spread.", "Tensors have x along a and y in the plane of a and b, and a Born tensor is that of the atom at its site's listed position, with a row for each direction of the field. An element's sites are numbered in the structure's order.", "The listed frequencies are harmonic, at Γ and transverse, with each degenerate set given once. Stability away from Γ wasn't calculated."], "caution": "Some of these results are doubtful; see the notes after them.", "values": {"static_permittivity": 20.5, "electronic_permittivity": 10.5, "ionic_permittivity": 9.95, "refractive_index": 3.25, "principal_refractive_indices": [3.022, 3.277, 3.423], "birefringence": 0.401, "reflectance_below_the_gap": 0.28, "electronic_polarisability_Å3_per_formula_unit": 48.8, "static_permittivity_tensor": [[21.8, 0, 3.7], [0, 20.0, 0], [3.7, 0, 19.7]], "electronic_permittivity_tensor": [[9.69, 0, 1.06], [0, 10.7, 0], [1.06, 0, 11.2]], "born_charges_e": [{"site": "Ba", "mean": 2.87, "tensor": [[2.57, 0, 0.33], [0, 2.79, 0], [0.42, 0, 3.25]]}, {"site": "Sr", "mean": 2.21, "tensor": [[2.89, 0, -0.54], [0, 2.24, 0], [-1.02, 0, 1.49]]}, {"site": "In", "mean": 2.23, "tensor": [[2.57, 0, 0.34], [0, 2.83, 0], [1.06, 0, 1.28]]}, {"site": "As1", "mean": -3.23, "tensor": [[-3.25, 0, 0.07], [0, -3.66, 0], [-0.39, 0, -2.78]]}, {"site": "As2", "mean": -2.97, "tensor": [[-3.33, 0, -0.47], [0, -3.07, 0], [-0.59, 0, -2.5]]}], "infrared_active_frequencies_cm-1": [54, 63, 77, 93, 107, 110, 129, 147, 155, 162, 174, 214], "permittivity_that_each_adds": [0.18, 0.53, 2.28, 0.29, 1.45, 0.87, 1.36, 1.6, 0.08, 0.65, 0.17, 0.49], "other_optical_frequencies_cm-1": [56, 69, 72, 74, 85, 91, 124, 130, 146, 165, 169, 218], "highest_polar_longitudinal_frequency_cm-1": 231}, "structure": {"cell": {"a": 16.618, "b": 4.342, "c": 7.875, "beta": 109.09}, "sites": [["Ba", "4i", 0.1242, 0, 0.5487], ["Sr", "2a", 0, 0, 0], ["In", "4i", 0.332, 0, 0.0136], ["As", "4i", 0.214, 0, 0.2047], ["As", "4i", 0.4771, 0, 0.2695]], "relaxed_in": "r²SCAN+rVV10", "starting_structure": "a calculated one from the Alexandria database"}, "ground_state": {"method": "r²SCAN+rVV10", "program": "dft", "energy_above_hull_meV_per_atom": 14, "magnetic_order": "none"}, "notes_on_the_results": {"notes": ["The least direct gap is only 0.53 eV in r²SCAN+rVV10, whose gaps are usually too narrow, so the electronic permittivity and the figures that grow with it may be too large. In our tests r²SCAN's ε∞ was 7% above measurement in GaAs, but 29% in Cu₂O, whose band edge has d states.", "Of the 9.95 that the ions add to the mean permittivity, 2.28 comes from the vibration at 77 cm⁻¹ (kinetic energy 48% Ba, 27% As and 17% In), 1.60 from that at 147 cm⁻¹ (52% As and 42% Sr) and 1.45 from that at 107 cm⁻¹ (51% Ba, 26% As and 21% Sr). The lowest vibration that adds 0.1 or more is at 54 cm⁻¹ (33% In, 29% Ba, 20% Sr and 18% As), and adds 0.18. The polar vibrations' mean frequency, weighted by what each adds and taken over inverse squares, is 99 cm⁻¹.", "The lowest optical vibration's kinetic energy is 33% In, 29% Ba, 20% Sr and 18% As, and the highest one's 54% As and 46% In.", "The structure's symmetry forbids piezoelectricity.", "The remaining notes are on the crystal's structure and ground state.", "In r²SCAN+rVV10, a gap as narrow as this crystal's is often half the real one, or less."]}, "run_times": {"this_property": ["r²SCAN+rVV10 finite-difference Γ-point phonons with their ground state (9 atoms, 160 k-points): 3.4 min on 16 vCPUs (Intel Xeon).", "r²SCAN DFPT permittivity and Born charges with their ground state (9 atoms, 160 k-points, further k-points of its own for the field's response): 96 s on 16 vCPUs (AMD EPYC).", "Together these used 80 vCPU-minutes."]}}